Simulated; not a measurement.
{"title": "BH₃(g) → BH₂* + H*, at the two atoms of one dimer (bare Ge and bare Ge) on Si(001)-2×1, with its top layer of Ge", "sort": "dissociative adsorption", "process": "epitaxy on Si from the vapour, or its doping, pretreatment or contamination", "equation": "BH₃(g) → BH₂* + H*", "surface": "Si(001)-2×1, with its top layer of Ge: rows of dimers, eight to a cell. It is clean. The site is the two atoms of one dimer (Ge and Ge), which are bare. In the equation, * marks a group on the surface.", "molecules": ["borane"], "series": [{"series": "dissociative adsorption, as the top layers change (reaction: BH₃(g) → BH₂* + H*; crystal: Si; face: (001)-2×1; cover of the other sites: none; site: the two atoms of one dimer)", "what_changes": "the top layers", "here": "with its top layer of Ge, at the two atoms of one dimer (bare Ge and bare Ge)"}, {"series": "dissociative adsorption, as the reaction changes (crystal: Si; face: (001)-2×1; cover of the other sites: none; top layers: with its top layer of Ge; at the two atoms of one dimer (bare Ge and bare Ge))", "what_changes": "the reaction", "here": "BH₃(g) → BH₂* + H*"}], "method": {"slab": "The slab has 7 atomic layers, and was built at the bulk's r²SCAN+rVV10 lattice constants. Its lowest two layers are held, as is the underside's ending of H. The top's reconstruction and cover were chosen, and weren't tested against others. For this record DFT relaxed all but the 64 held atoms of the slab's 144 (Ge₁₆Si₉₆H₃₂), in a periodic cell of 15.37 by 15.37 Å at 90° (2.36 nm²) that is 25 Å high.", "dft": "Plane-wave PAW DFT in our DFT code, with a cutoff of 510 eV (around which the plane waves fade out), the single k-point (0.25, 0.25), Gaussian smearing of 0.02 eV and a dipole correction. Each gas is one molecule in a box, at the same cutoff. Structures were converged on r²SCAN+rVV10's own forces, to 0.03 eV/Å unless a doubt says otherwise, by our optimiser, in which a learned potential only chooses the next point. Each energy is then a single point with a search for lower electronic states, magnetic ones included. The values in HSE06-D3(BJ), rev-vdW-DF2 and RPBE are such single points on r²SCAN+rVV10's structures, and not those methods' own minima or saddles. RPBE has no dispersion term, so can put a state that dispersion binds, as it does a large adsorbed molecule, far too high.", "search": "Paths were searched with the potential PET-MAD (PET-MAD-S 1.6, learned from r²SCAN without spin), with D3(BJ) added. From 2 choices of reacting atoms it relaxed 207 poses with the bonds half made, tried to climb from 19 of them to saddles, and drove the bonds from 20 other starts, and found 16 paths, repeats included. Some of those tries were on this slab with its other bare atoms of group IV capped by H, since the potential can let them catch the fragments. A saddle from there was only a first guess on the bare slab. 2 of the lowest paths were then tried in DFT. The record gives one that runs downhill from the gas if there is one, and otherwise the lowest, preferring those without side reactions. Each saddle has a negative curvature in DFT, and was followed down on both sides. A lower path, or another reaction altogether, may exist. Any barrier between the gas and the path's start wasn't searched for in DFT.", "zero_point_terms": "They are harmonic, from the vibrations of 10 atoms at and around the reacting bonds, with all the others held. Each is for r²SCAN+rVV10's own states, and needn't suit a method whose value is between others.", "warnings": "The optimiser's points go through the program's interface for dynamics, which can warn of a trajectory's energy whenever the search jumps to an unrelated structure. A real change of electronic state at a given structure shows against its single point, and is then listed as a doubt."}, "known_errors": ["This sort of step missed our check against measurements. Against 3 measured activation energies of hydrides' and HCl's sticking on Si(001) and Ge(001), with zero-point terms added and the lowest of our mechanisms for each, r²SCAN+rVV10 was off by 0.33 eV on average (98% of their mean size), and too low in each. On the same structures the error was 0.26 eV (77%) in HSE06-D3(BJ), 0.21 eV (62%) in rev-vdW-DF2, 0.19 eV (57%) in RPBE. An apparent activation energy of sticking is only a rough measure of the saddle's energy from the gas.", "In 94 random steps of this kind, a second search with two to four times the tries found a path more than 0.1 eV lower, or one with no barrier, in 6, where barriers averaged 1.0 eV. Six slower ones hadn't ended, and neither search can find a mechanism that wasn't among its routes.", "On our structures, mostly of non-metals, VASP's single points repeated 133 of r²SCAN+rVV10's barriers to 0.008 eV on average (1% of their mean size), and 159 reaction energies to 0.012 eV (1%). A finer k-mesh moved such values by under 0.01 eV on average (under 1%), and by 0.17 eV at most.", "Energies are electronic ones, extrapolated to no smearing, with no zero-point, thermal or entropy terms and no spin–orbit coupling. They hold for this slab and coverage, and the slab's size wasn't varied for this case."], "reacting_bonds": {"site_and_mechanism": "BH₂ goes to a surface Ge atom and H to the other", "bonds_to_form": ["B145–Ge12", "H146–Ge11"], "bonds_to_break": ["B145–H146"]}, "outcome": "One saddle was found on the path.", "values": [{"quantity": "barrier", "definition": "The energy of the saddle less that of the path's start.", "eV": {"r²SCAN+rVV10": 0.12, "HSE06-D3(BJ)": 0.13, "rev-vdW-DF2": 0.16, "RPBE": 0.17}, "agreement": "The slab's 3 methods with dispersion span 0.04 eV, or 33% of r²SCAN+rVV10's value.", "zero_point_term_to_add_eV": {"r²SCAN+rVV10": -0.05}}, {"quantity": "saddle's energy from the gas", "definition": "The energy of the saddle less that of the reactants apart. It's negative where the saddle lies below the gas's level.", "eV": {"r²SCAN+rVV10": -1.39, "HSE06-D3(BJ)": -1.36, "rev-vdW-DF2": -1.11, "RPBE": -0.77}, "agreement": "The slab's 3 methods with dispersion agree on the sign, and span 0.28 eV, or 20% of r²SCAN+rVV10's value. RPBE, without dispersion, has the same sign as r²SCAN+rVV10.", "zero_point_term_to_add_eV": {"r²SCAN+rVV10": 0.04}}, {"quantity": "reverse barrier", "definition": "The energy of the saddle less that of the path's end.", "eV": {"r²SCAN+rVV10": 0.1, "HSE06-D3(BJ)": 0.11, "rev-vdW-DF2": 0.16, "RPBE": 0.12}, "agreement": "The slab's 3 methods with dispersion span 0.06 eV.", "zero_point_term_to_add_eV": {"r²SCAN+rVV10": -0.02}}, {"quantity": "adsorption energy", "definition": "The energy of the path's start less that of the reactants apart. It's negative where the gas binds. In that state Ge12–B145 formed already, though none of the step's bonds has parted. Only places near the reacting sites were searched.", "eV": {"r²SCAN+rVV10": -1.52, "HSE06-D3(BJ)": -1.5, "rev-vdW-DF2": -1.27, "RPBE": -0.93}, "agreement": "The slab's 3 methods with dispersion agree on the sign, and span 0.25 eV, or 16% of r²SCAN+rVV10's value. RPBE, without dispersion, has the same sign as r²SCAN+rVV10.", "zero_point_term_to_add_eV": {"r²SCAN+rVV10": 0.09}}, {"quantity": "reaction energy", "definition": "The energy of the path's end less that of the reactants apart. It's negative where the step releases energy. The product is the minimum in which this path ends, and may not be the lowest.", "eV": {"r²SCAN+rVV10": -1.5, "HSE06-D3(BJ)": -1.47, "rev-vdW-DF2": -1.27, "RPBE": -0.89}, "agreement": "The slab's 3 methods with dispersion agree on the sign, and span 0.23 eV, or 15% of r²SCAN+rVV10's value. RPBE, without dispersion, has the same sign as r²SCAN+rVV10.", "zero_point_term_to_add_eV": {"r²SCAN+rVV10": 0.06}}, {"quantity": "reaction energy to the lowest product found", "definition": "The same equation's energy, to the lowest product of a separate search over sites and conformers, which a learned potential proposed and DFT relaxed. No path to that product was calculated. This case's series take this value. Its route or site, before it relaxed: BH₂ goes to a surface Ge atom and H to the other. In it Ge11 is bonded to H146, Si27, Si23 and Ge12; Ge12 is bonded to B145, Si28, Ge11 and Si24; B145 is bonded to H147, H148, Ge12 and Si24; H146 is bonded to Ge11.", "eV": {"r²SCAN+rVV10": -1.82, "HSE06-D3(BJ)": -1.77, "rev-vdW-DF2": -1.56, "RPBE": -1.14}, "agreement": "The slab's 3 methods with dispersion agree on the sign, and span 0.26 eV, or 14% of r²SCAN+rVV10's value. RPBE, without dispersion, has the same sign as r²SCAN+rVV10."}], "rate_constants": {"about": "log₁₀ of rates in s⁻¹ over one saddle at one site, by harmonic transition-state theory. Each takes its method's energies, and r²SCAN+rVV10's quantum vibrations of the atoms that the zero-point terms cover, with those under 50 cm⁻¹ raised to that. The spread is that of the methods with dispersion. It isn't the whole error, since tunnelling, other paths, anharmonic motion and the other atoms' entropy are left out. None is given where a barrier is too low for the theory, or from a molecule that the method binds by under 3kT. They haven't been checked against measurements, and aren't rates of growth or etching.", "tables": [{"of": "From the path's start over the saddle. The molecule can desorb instead, so this doesn't rank gases by how readily they react.", "rates": [{"celsius": 400, "log10_per_second": {"r²SCAN+rVV10": null, "HSE06-D3(BJ)": null, "rev-vdW-DF2": 12.1, "RPBE": 12.0}}, {"celsius": 600, "log10_per_second": {"r²SCAN+rVV10": null, "HSE06-D3(BJ)": null, "rev-vdW-DF2": 12.3, "RPBE": 12.3}}]}, {"of": "Backwards from the path's end over the saddle.", "rates": [{"celsius": 400, "log10_per_second": {"r²SCAN+rVV10": 12.2, "HSE06-D3(BJ)": 12.1, "rev-vdW-DF2": 11.8, "RPBE": 12.0}, "spread_in_decades": 0.4}, {"celsius": 600, "log10_per_second": {"r²SCAN+rVV10": null, "HSE06-D3(BJ)": 12.3, "rev-vdW-DF2": 12.0, "RPBE": 12.3}}, {"celsius": 800, "log10_per_second": {"r²SCAN+rVV10": null, "HSE06-D3(BJ)": 12.4, "rev-vdW-DF2": 12.2, "RPBE": 12.4}}, {"celsius": 1000, "log10_per_second": {"r²SCAN+rVV10": null, "HSE06-D3(BJ)": 12.5, "rev-vdW-DF2": 12.3, "RPBE": 12.5}}]}]}, "states": {"about": "All of these are r²SCAN+rVV10's, unless a key names another method. An atom's number is its place in the cell, and a bonded neighbour is any atom within about 1.3 times the sum of the covalent radii, which at a saddle can be a mere contact. Energies count from the surface before the step, with any arriving gas far away. An imaginary wavenumber is from DFT's curvature along a direction that the optimiser's model gave, so its size is a lower limit. Stiff vibrations are the harmonic ones above 1300 cm⁻¹, of the atoms around the reacting bonds alone. Bader's charges are left out where their basins were doubtful, and on a slab with covalent bonds between like atoms, where their signs can mislead. Löwdin's are on another scale, and are too positive by the electrons that their orbitals miss, as their mean shows. A slab's gap and edges are those of the whole thin slab at its k-points, surface states and underside included, so they aren't the material's own. Those points omit Γ, so they can overstate even the slab's gap, and serve only to compare states. Where a molecule has no bound empty level, its LUMO is a state of its box. The dipole is the whole cell's, and is positive where its positive end is on top.", "in_order": [{"state": "the surface before the step", "is": "a minimum", "bonded_neighbours_Å": {"Ge11": "Si23 2.37, Si27 2.37, Ge12 2.52", "Ge12": "Si24 2.45, Si28 2.46, Ge11 2.52"}, "loewdin_charges_e": {"Ge11": 0.19, "Ge12": -0.14, "mean of all atoms": 0.04}, "gap_eV": {"r²SCAN+rVV10": 0.88, "HSE06-D3(BJ)": 1.3}, "band_edges_from_the_vacuum_eV": {"r²SCAN+rVV10": {"highest_filled": -5.35, "lowest_empty": -4.47}, "HSE06-D3(BJ)": {"highest_filled": -5.51, "lowest_empty": -4.21}}, "dipole_e_Å": -0.07}, {"state": "the arriving gas", "is": "a molecule of BH₃", "lengths_Å": {"B145–H146": 1.19}, "stiff_vibrations_per_cm": [2560, 2691, 2692], "bonded_neighbours_Å": {"B145": "H147 1.19, H148 1.19, H146 1.19", "H146": "B145 1.19"}, "loewdin_charges_e": {"B145": 0.02, "H146": 0.06, "mean of all atoms": 0.05}, "homo_lumo_gap_eV": {"r²SCAN+rVV10": 6.27, "HSE06-D3(BJ)": 7.17}}, {"state": "the path's start", "is": "a minimum", "energy_eV": -1.52, "lengths_Å": {"B145–Ge12": 2.12, "H146–Ge11": 1.7, "B145–H146": 1.37}, "stiff_vibrations_per_cm": [1450, 1546, 2537, 2644], "bonded_neighbours_Å": {"Ge11": "H146 1.70, B145 2.35, Si23 2.38, Si27 2.38, Ge12 2.53", "Ge12": "B145 2.12, Si24 2.38, Si28 2.38, Ge11 2.53", "B145": "H147 1.20, H148 1.20, H146 1.37, Ge12 2.12, Ge11 2.35", "H146": "B145 1.37, Ge11 1.70"}, "loewdin_charges_e": {"Ge11": 0.22, "Ge12": 0.06, "B145": -0.43, "H146": 0.1, "mean of all atoms": 0.04}, "gap_eV": {"r²SCAN+rVV10": 0.9, "HSE06-D3(BJ)": 1.28}, "dipole_e_Å": -0.16, "other_bonds_since_the_reactants": "Ge11–B145 formed"}, {"state": "the saddle", "is": "a saddle", "energy_eV": -1.39, "lengths_Å": {"B145–Ge12": 2.02, "H146–Ge11": 1.58, "B145–H146": 1.92}, "angles_deg": {"H146–B145–Ge12": 108, "B145–H146–Ge11": 91}, "imaginary_wavenumber_per_cm": 369, "stiff_vibrations_per_cm": [1906, 2571, 2683], "bonded_neighbours_Å": {"Ge11": "H146 1.58, Si27 2.38, Si23 2.38, B145 2.50, Ge12 2.59", "Ge12": "B145 2.02, Si24 2.38, Si28 2.38, Ge11 2.59", "B145": "H147 1.19, H148 1.19, Ge12 2.02, Ge11 2.50", "H146": "Ge11 1.58"}, "loewdin_charges_e": {"Ge11": 0.11, "Ge12": 0.1, "B145": -0.31, "H146": 0.04, "mean of all atoms": 0.04}, "gap_eV": {"r²SCAN+rVV10": 0.92, "HSE06-D3(BJ)": 1.33}, "dipole_e_Å": -0.13}, {"state": "the path's end", "is": "a minimum", "energy_eV": -1.5, "lengths_Å": {"B145–Ge12": 1.97, "H146–Ge11": 1.55, "B145–H146": 2.82}, "stiff_vibrations_per_cm": [2001, 2528, 2624], "bonded_neighbours_Å": {"Ge11": "H146 1.55, B145 2.24, Si23 2.38, Si27 2.38, Ge12 3.01", "Ge12": "B145 1.97, Si28 2.38, Si24 2.38, Ge11 3.01", "B145": "H147 1.20, H148 1.20, Ge12 1.97, Ge11 2.24", "H146": "Ge11 1.55"}, "loewdin_charges_e": {"Ge11": 0.17, "Ge12": 0.33, "B145": -0.53, "H146": -0.01, "mean of all atoms": 0.04}, "gap_eV": {"r²SCAN+rVV10": 0.91, "HSE06-D3(BJ)": 1.31}, "dipole_e_Å": -0.21, "other_bonds_since_the_reactants": "Ge11–B145 formed"}]}, "structures": {"about": "Positions in Å of the reacting groups and the atoms that hold them, with the vacuum along +z. The slab is periodic in its plane, so two bonded atoms may be printed a cell apart. The minima and saddles are r²SCAN+rVV10's.", "the path's start": "Ge11 8.46 7.69 14.72; Ge12 10.96 7.69 15.12; Si23 7.79 5.60 13.79; Si24 11.44 5.80 13.75; Si27 7.79 9.77 13.79; Si28 11.44 9.58 13.75; B145 9.62 7.69 16.76; H146 8.29 7.69 16.41; H147 9.68 8.74 17.33; H148 9.68 6.64 17.33", "the saddle": "Ge11 8.33 7.69 14.87; Ge12 10.92 7.69 15.07; Si23 7.80 5.63 13.80; Si24 11.44 5.78 13.74; Si27 7.80 9.74 13.80; Si28 11.44 9.59 13.74; B145 9.91 7.69 16.81; H146 8.03 7.69 16.42; H147 9.77 8.74 17.36; H148 9.77 6.64 17.36", "the path's end": "Ge11 7.96 7.69 15.09; Ge12 10.97 7.69 15.07; Si23 7.76 5.70 13.80; Si24 11.47 5.78 13.74; Si27 7.76 9.68 13.80; Si28 11.47 9.60 13.74; B145 9.66 7.69 16.55; H146 6.86 7.69 16.18; H147 9.52 8.73 17.12; H148 9.53 6.64 17.11"}, "run_times": ["relaxations with the learned potential PET-MAD and D3(BJ) (144 atoms): 23 s on 8 vCPUs (Intel Xeon).", "r²SCAN+rVV10 relaxation in our DFT code, with the learned potential PET-MAD choosing the steps, 7 runs (144 to 148 atoms): 36 to 114 s each on 16 vCPUs (AMD EPYC, Intel Xeon).", "r²SCAN+rVV10 single point in our DFT code, with a search for lower electronic states, 10 runs (144 to 148 atoms): 71 to 303 s each on 16 vCPUs (AMD EPYC, AMD EPYC 9755).", "search for the step's paths with the learned potential PET-MAD and D3(BJ), 2 runs (148 to 162 atoms): 2,704 to 5,400 s each on 16 vCPUs (AMD EPYC).", "r²SCAN+rVV10 relaxation of a molecule in our DFT code, with the learned potential PET-MAD choosing the steps (4 atoms): 18 s on 8 vCPUs (AMD EPYC).", "r²SCAN+rVV10 single point of a molecule in our DFT code, with a search for lower electronic states (4 atoms): 20 s on 8 vCPUs (AMD EPYC).", "r²SCAN+rVV10 search for saddles and their ends in our DFT code, with the learned potential PET-MAD choosing the steps (148 atoms): 492 s on 16 vCPUs (AMD EPYC).", "search for the lowest product with the learned potential PET-MAD and D3(BJ) (148 atoms): 379 s on 16 vCPUs (AMD EPYC).", "rev-vdW-DF2 single point in our DFT code, with a search for lower electronic states, 2 runs (144 to 148 atoms): 67 to 104 s each on 16 vCPUs (AMD EPYC).", "RPBE single point in our DFT code, with a search for lower electronic states, 2 runs (144 to 148 atoms): 51 to 60 s each on 16 vCPUs (AMD EPYC).", "HSE06-D3(BJ) single point in our DFT code, with a search for lower electronic states (148 atoms): 30 s on one H100.", "rev-vdW-DF2 single point of a molecule in our DFT code, with a search for lower electronic states (4 atoms): 9 s on 8 vCPUs (AMD EPYC).", "RPBE single point of a molecule in our DFT code, with a search for lower electronic states (4 atoms): 6 s on 8 vCPUs (AMD EPYC).", "HSE06-D3(BJ) single point of a molecule in our DFT code, with a search for lower electronic states (4 atoms): 12 s on 8 vCPUs (AMD EPYC).", "HSE06-D3(BJ) single point in our DFT code, with a search for lower electronic states (144 atoms): 26 s on one H200.", "rev-vdW-DF2 single points on 3 structures in our DFT code, with a search for lower electronic states (148 atoms): 273 s on 16 vCPUs (AMD EPYC).", "RPBE single points on 3 structures in our DFT code, with a search for lower electronic states (148 atoms): 224 s on 16 vCPUs (AMD EPYC).", "HSE06-D3(BJ) single points on 3 structures in our DFT code, with a search for lower electronic states (148 atoms): 69 s on one H200.", "r²SCAN+rVV10 force constants by finite differences in our DFT code, 4 runs (144 to 148 atoms): 358 to 877 s each on 16 vCPUs (AMD EPYC).", "r²SCAN+rVV10 force constants by finite differences in our DFT code (4 atoms): 39 s on 8 vCPUs (AMD EPYC)."]}